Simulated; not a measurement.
{"formula": "Nb8C2N", "space_group": "C2/m", "property": "electric field gradients and quadrupole couplings", "method": {"name": "r²SCAN", "program": "dft", "known_error": "In our tests on 74 crystals, 83 quadrupole couplings of various elements lay typically 10% from the measured ones, and within 25% four times in five, though small ones can be far off."}, "notes": ["The gradients are for atoms at rest. Vzz is the tensor's principal value of largest size. A coupling is the size of eQVzz/h, for the isotope's tabulated quadrupole moment Q (Stone, IAEA, INDC(NDS)-0833, 2021). A site's number counts its element's sites in the structure's order."], "caution": "Some of these results are doubtful; see the notes after them.", "structure": {"cell": {"a": 9.663, "b": 7.339, "c": 4.64, "beta": 92.43}, "sites": [["Nb", "4i", 0.1602, 0, 0.7203], ["Nb", "4i", 0.3888, 0, 0.2426], ["Nb", "8j", 0.116, 0.2116, 0.2387], ["C", "4i", 0.3851, 0, 0.7392], ["N", "2a", 0, 0, 0]], "relaxed_in": "r²SCAN", "starting_structure": "a calculated one from the Alexandria database"}, "values": {"sites": {"Nb1": {"Vzz_1e21_V_per_m2": -13.1, "asymmetry": 0.64, "Vzz_axis": "at 16° to its shortest bond (to N)", "isotope": "93Nb", "quadrupole_coupling_size_MHz": 101, "highest_NQR_line_MHz": 16.3}, "Nb2": {"Vzz_1e21_V_per_m2": 7.4, "asymmetry": 0.9, "Vzz_axis": "along b", "isotope": "93Nb", "quadrupole_coupling_size_MHz": 57.3, "highest_NQR_line_MHz": 8.89}, "Nb3": {"Vzz_1e21_V_per_m2": -12.3, "asymmetry": 0.22, "Vzz_axis": "towards a neighbouring C", "isotope": "93Nb", "quadrupole_coupling_size_MHz": 94.8, "highest_NQR_line_MHz": 15.7}, "C": {"Vzz_1e21_V_per_m2": 1.34, "asymmetry": 0.87}, "N": {"Vzz_1e21_V_per_m2": -1.64, "asymmetry": 0.38, "isotope": "14N", "quadrupole_coupling_size_MHz": 0.811, "highest_NQR_line_MHz": 0.685}}}, "ground_state": {"method": "r²SCAN", "program": "dft", "energy_above_hull_meV_per_atom": 83, "magnetic_order": "none"}, "notes_on_the_results": {"notes": ["By Löwdin's projections, Nb1's d orbitals hold 4.22 electrons, and dxy + dx²−y² − (dxz + dyz)/2 − dz² is +0.19, with z along the axis of Vzz; Nb2's d orbitals hold 4.05 electrons, and dxy + dx²−y² − (dxz + dyz)/2 − dz² is −0.09, with z along the axis of Vzz; Nb3's d orbitals hold 4.13 electrons, and dxy + dx²−y² − (dxz + dyz)/2 − dz² is −0.01, with z along the axis of Vzz. These counts move charge from anions to cations, so they compare only between sites with like neighbours, and to about 0.03 electron. A positive imbalance makes Vzz more positive, but uneven p orbitals, which aren't counted, often outweigh it.", "At C and N, a coarser mesh of k-points may change the gradient by up to a quarter, or by 0.04 × 10²¹ V/m² where it is small.", "Where the asymmetry is near 1, Vzz's sign and axis say little."]}, "run_times": {"this_property": ["r²SCAN single point with electric field gradients, 2 runs (11 atoms): 8 s (576 k-points) and 14 s (1,134 k-points) on 16 vCPUs (Intel Xeon).", "r²SCAN single point (11 atoms, 576 k-points): 17 s on 16 vCPUs (Intel Xeon).", "Together these used 10 vCPU-minutes."]}}